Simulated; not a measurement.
{"formula": "SrLaMnSbO6", "space_group": "Pc", "property": "band gap", "method": {"name": "HSE06, without phonons or spin–orbit coupling, but for the values that name the coupling", "program": "dft", "known_error": "In our tests on eight chalcogenides of divalent manganese, HSE06 missed the measured gap by 0.3 eV on average, and was about 1 eV too narrow in the one oxide."}, "notes": ["Whether the gap is direct is judged in the zone of the magnetic cell, which is twice as large as the crystal's primitive cell and folds its bands.", "Excitations within a partly filled d shell can absorb light far below this gap.", "That is with the moments along c, and is only an estimate, since a magnet's band edges may be other states in the two methods.", "The remaining notes are on the crystal's structure and ground state.", "r²SCAN+U can choose the wrong magnetic order, or give one to a crystal that really has none."], "values": {"band_gap_eV": 3.37, "gap_type": "indirect", "least_direct_gap_eV": 3.41, "band_gap_with_spin_orbit_eV": 3.37, "sizes_of_the_largest_moments_within_atomic_spheres_μB": {"Mn": 4.22}}, "structure": {"cell": {"a": 5.692, "b": 5.775, "c": 9.881, "beta": 125.2}, "sites": [["Sr", "2a", 0, 0.2154, 0], ["La", "2a", 0.4805, 0.295, 0.4988], ["Mn", "2a", 0.2421, 0.2454, 0.7503], ["Sb", "2a", 0.743, 0.2477, 0.2506], ["O", "2a", 0.0711, 0.054, 0.296], ["O", "2a", 0.4305, 0.4549, 0.212], ["O", "2a", 0.5061, 0.035, 0.7034], ["O", "2a", 0.5781, 0.2781, 0.0113], ["O", "2a", 0.8904, 0.2282, 0.4892], ["O", "2a", 0.9936, 0.4789, 0.7959]], "relaxed_in": "r²SCAN+U (U = 1.7 eV on Mn)", "starting_structure": "a calculated one from the Materials Project"}, "ground_state": {"method": "r²SCAN+U", "program": "dft", "energy_above_hull_meV_per_atom": 0, "band_gap_eV": 2.54, "band_gap_with_spin_orbit_eV": 2.54, "magnetic_order": "antiferromagnetic"}, "notes_on_the_results": {"notes": ["Spin–orbit coupling doesn't change the gap in r²SCAN+U on this structure, and so is taken not to change HSE06's."]}, "run_times": {"this_property": ["HSE06 single point with band energies (40 atoms, 16 k-points, bands at 3 k-points, spin-polarised): 1.9 min on 32 vCPUs (AMD EPYC)."]}}